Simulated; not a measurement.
{"formula": "Tl2NpO2F4", "space_group": "C2/m", "property": "orbital make-up of the electronic states", "method": {"name": "r²SCAN+U (U = 1 eV on Np), with Löwdin's projections of the states", "program": "dft", "known_error": "We haven't tested it with a U on an f shell, and without a U another choice of orbitals often changes a share by 10 to 60% of itself, and typically moves a centre by 0.1 eV, or by 0.3 for an early metal's d and 0.7 for a metal's p."}, "notes": ["The DFT code projects the states on free atoms' orbitals, made orthogonal by Löwdin's method, and our own script averages over energy, so counts and shares are approximate.", "A shell's centre is the mean energy of the middle 80% of its filled states, over all its element's atoms, and its marks are the means around their 10% and 90% points. Its count includes its share of the bonds, so a formally empty shell has one too.", "What a shell has below the lowest energy that is counted, as in the 2s bands of N, O and F, is left out, so its count can be short.", "Energies are from the valence-band top, and states are counted down to −12 eV, or −17 for Tl 6s. A shell may have gaps between its marks, so its centre is a mean and needn't be a level. Weight in a distant band can pull a mark far out, and the centre too.", "The U lowers the filled states of the shell that it acts on and raises the empty ones, so these figures depend on its size.", "In reality the 5f states of Np are much changed by spin–orbit coupling and by correlation, which are left out, so their figures are only a rough guide.", "The shares of the highest filled and the lowest empty state are means over any states that are degenerate with them. Those within 0.3 eV can differ, since a flatter band nearby can outweigh that state.", "The rest of the states lies in shells that aren't named, such as most elements' outer s, or in no orbital, as between the atoms. Most metals' empty p shells aren't projected on, so their neighbours' counts and shares take in part of that weight.", "The d shell of Np is wide enough to take in part of the neighbours' states, so its weight in the filled states can be too high.", "These states are calculated without spin–orbit coupling, which would split Tl 6p.", "The remaining notes are on the crystal's structure and ground state.", "The ground state's moments on neptunium are the spins alone, without the orbital moments that spin–orbit coupling brings. The real moments on neptunium, and their order, may be quite different, or they may vanish.", "With spin–orbit coupling a gap in r²SCAN+U is usually too narrow, so it needn't be nearer the real one than the gap without.", "r²SCAN+U can choose the wrong magnetic order, or give one to a crystal that really has none."], "caution": "The crystal's structure or ground state is in some doubt; see the notes after the results.", "values": {"filled_shells": {"Tl 6s": {"electrons_per_atom": 1.8, "centre_eV": -2.02, "lower_mark_eV": -4.6, "upper_mark_eV": -0.5}, "Tl 6p": {"electrons_per_atom": 0.4, "centre_eV": -3.26, "lower_mark_eV": -5.0, "upper_mark_eV": -1.2}, "Np 6d": {"electrons_per_atom": 1.6, "centre_eV": -3.64, "lower_mark_eV": -4.5, "upper_mark_eV": -2.2}, "Np 5f": {"electrons_per_atom": 3.6, "centre_eV": -1.46, "lower_mark_eV": -3.3, "upper_mark_eV": 0.0}, "O 2p": {"electrons_per_atom": 4.3, "centre_eV": -2.36, "lower_mark_eV": -4.0, "upper_mark_eV": -1.2}, "F 2p": {"electrons_per_atom": 5.5, "centre_eV": -2.8, "lower_mark_eV": -4.1, "upper_mark_eV": -1.5}}, "shares_within_0.3_eV_of_the_valence_band_top_percent": {"Np 5f": 85, "Tl 6s": 6, "F 2p": 5, "O 2p": 2, "the rest": 1}, "shares_within_0.3_eV_of_the_conduction_band_bottom_percent": {"Np 5f": 87, "F 2p": 10, "Tl 6p": 1, "the rest": 2}, "shares_of_the_highest_filled_state_percent": {"Np 5f": 94, "Tl 6s": 5}, "shares_of_the_lowest_empty_state_percent": {"Np 5f": 89, "F 2p": 8, "Tl 6p": 1, "the rest": 2}, "other_spins_edge_below_the_valence_band_top_eV": 0.11, "other_spins_edge_above_the_conduction_band_bottom_eV": 0.32, "top_and_bottom_have_opposite_spins": false}, "structure": {"cell": {"a": 10.507, "b": 6.352, "c": 4.815, "beta": 91.72}, "sites": [["Tl", "4i", 0.3383, 0, 0.6642], ["Np", "2a", 0, 0, 0], ["O", "4i", 0.1374, 0, 0.2285], ["F", "8j", 0.0878, 0.253, 0.7633]], "relaxed_in": "r²SCAN+U (U = 1 eV on Np)", "starting_structure": "a calculated one from the Alexandria database"}, "ground_state": {"method": "r²SCAN+U", "program": "dft", "energy_above_hull_meV_per_atom": 3, "magnetic_order": "ferromagnetic", "kind_of_order_is_decided_in_this_method": false}, "notes_on_the_results": {"notes": ["The remaining notes are on the crystal's structure and ground state.", "The magnetic order is undecided, since the lowest states are too close to rank with confidence.", "The electrons with a U may settle in several states, and this is the lowest that a search found in this cell."]}, "run_times": {"this_property": ["r²SCAN+U single point with density of states (9 atoms, 5×5×5 k-mesh, 1,200-point k-mesh for the density of states, spin-polarised): 25 s on 16 vCPUs (AMD EPYC)."]}}